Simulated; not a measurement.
{"formula": "Fe3Al13", "space_group": "R3c", "property": "relaxed structure and formation energy", "method": {"name": "r²SCAN", "program": "dft", "known_error": "On alloys and other crystals with few anions or none in our tests, it missed measured formation enthalpies by 0.05 eV per atom and volumes by 1.5% on average. Its competing phases and elements may have used one too. Put on one zero, their energies agreed within 0.13 meV per atom in nine of ten, but about one magnetic run in fifty ended in another state."}, "notes": ["A learned potential took the relaxation's first steps, and DFT finished it. No distortion of lower symmetry was looked for, except any that an order of spins or orbitals brings, so the crystal may be unstable against one.", "The hull is built from a list of measured and predicted phases of these elements, in the same method. Most of those were relaxed by a learned potential and then loosely by DFT, which in a few left the potential's cell as it was.", "In our tests the cohesive energies of 22 transition metals missed by 0.4 eV per atom on average, and a compound carries its elements' errors in proportion.", "The states at the Fermi level are averaged over about 0.1 eV.", "A label such as Al1 counts that element's sites, in the structure's order.", "The formation energy is relative to ferromagnetic bcc Fe and fcc Al.", "Our list of phases has no other structure of this formula, so none was compared.", "r²SCAN puts the magnetic metals Cr, Fe and Co too low in energy beside many of their compounds, so one that has been made can seem unstable, most of all where that element is among its competing phases. In our tests, the formation energies of CoSb, Co₂P, Zr₂Co, HfCo₂, FeGe, FeSi and Cr₃Si lay about 0.1 to 0.2 eV per atom above measured ones, but those of Pt's alloys with Cr or Fe (CrPt₃, FePt, FePt₃ and Fe₃Pt) lay about as far below."], "values": {"formation_energy_eV_per_atom": -0.161, "energy_above_hull_meV_per_atom": 15, "cohesive_energy_eV_per_atom": 3.95, "band_gap_eV": 0.0, "states_at_fermi_level_per_eV_per_atom": 0.42, "unenhanced_sommerfeld_coefficient_mJ_per_K2_per_mol_of_atoms": 0.99, "density_g_per_cm3": 3.77, "volume_Å3_per_atom": 14.27, "magnetic_order": "none", "dimensions_of_bonding": 3, "is_polar": true, "nearest_neighbours_Å": {"Fe–Al": 2.44}, "neighbours": {"Fe": "11 Al (9 at 2.44 to 2.57 and 2 at 3.01 to 3.09 Å)", "Al1": "3 Fe at 2.49 Å and 6 Al at 2.70 Å", "Al2": "2 Fe at 2.49 Å and 10 Al at 2.64 to 3.20 Å", "Al3": "2 Fe at 2.45 and 2.57 Å and 9 Al at 2.67 to 3.09 Å [1 more Fe at 3.09 Å]", "Al4": "2 Fe at 2.44 Å (179° apart) and 10 Al at 2.69 to 2.88 Å", "Al5": "3 Fe (1 at 2.46, 1 at 2.56 and 1 at 3.01 Å) and 9 Al at 2.67 to 3.20 Å"}, "lowest_mixture_of_other_formulas": [{"formula": "Fe4Al13", "space_group": "C2/m", "share_of_atoms": 0.797, "formation_energy_eV_per_atom": -0.221, "structure_is_from": "the Materials Project"}, {"formula": "Al", "share_of_atoms": 0.203}], "energy_above_that_mixture_meV_per_atom": 15}, "structure": {"cell": {"a": 14.385, "c": 7.644}, "sites": [["Fe", "18b", 0.001, 0.1736, 0], ["Al", "6a", 0, 0, 0.4895], ["Al", "18b", 0.0012, 0.3611, 0.497], ["Al", "18b", 0.0317, 0.1818, 0.3317], ["Al", "18b", 0.1668, 0.3348, 0.0833], ["Al", "18b", 0.1743, 0.0292, 0.6693]], "relaxed_in": "r²SCAN", "before_relaxation": {"source": "a calculated one from the Open Quantum Materials Database", "space_group": "R3c", "cell": {"a": 14.513, "c": 7.692}, "sites": [["Fe", "18b", 0.0025, 0.175, 0], ["Al", "6a", 0, 0, 0.4769], ["Al", "18b", 0.0029, 0.3625, 0.4926], ["Al", "18b", 0.0343, 0.1868, 0.3318], ["Al", "18b", 0.1671, 0.3369, 0.083], ["Al", "18b", 0.1697, 0.0287, 0.6701]]}}, "notes_on_the_results": {"notes": ["The relaxed crystal is itself among the listed phases, one from OQMD.", "No lower state came from starting with parallel or opposed spins."]}, "run_times": {"relaxation_and_ground_state": ["The learned potential PET-OMat, first guess at the structure, which DFT may not use (32 atoms): 11 s on 4 vCPUs (Intel Xeon).", "r²SCAN single point (32 atoms, 3×3×3 k-mesh, spin-polarised): 45 s on 4 vCPUs (AMD EPYC).", "r²SCAN single point, 19 runs (light settings): from 7 s (32 atoms, 5×5×5 k-mesh) to 97 s (64 atoms, 64 k-points, spin-polarised) on 16 vCPUs (AMD EPYC), summing to 15 min.", "r²SCAN relaxation, 9 runs (32 atoms): from 11 s (5×5×5 k-mesh, 2 steps) to 2.2 min (80 k-points, spin-polarised, 10 steps) on 16 vCPUs (AMD EPYC), summing to 10 min.", "r²SCAN single point with band energies (32 atoms, 5×5×5 k-mesh, bands at 85 k-points): 33 s on 16 vCPUs (AMD EPYC).", "Together these used 7.0 vCPU-hours."]}}